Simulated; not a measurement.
{"formula": "Ag", "space_group": "Fm-3m", "property": "phonon spectrum", "method": {"name": "harmonic phonons by finite displacements in r²SCAN", "program": "The DFT code for the forces and phonopy 4.13 for the interpolation, with our own scripts for the force constants and sums", "known_error": "In our tests on crystals that r²SCAN makes metals without moments, the entropy at 298 K was typically 2% from the measured one and at worst 13% too low (13 crystals), the highest optical frequency at Γ, without any longitudinal shift, typically 4% and at worst 14% (14), and the zone's boundary wasn't tested."}, "notes": ["The force constants are from frozen waves at 8 distinct wavevectors, on a superlattice that is at least 11 Å across.", "The electrons are smeared by 0.15 eV, which weakens any anomaly that comes from the Fermi surface.", "The sums over the modes are given whether or not the crystal survives to each temperature, and leave out anharmonicity, thermal expansion and the electrons' part.", "The k-points can move a metal's low modes far: in our tests a denser mesh raised one by half in one metal, and made a large imaginary one real in another.", "An instability that the Fermi surface causes between the calculated wavevectors could be missed, as could a weak one to a uniform strain.", "The Debye temperature is that of a Debye spectrum with the same mean frequency, and can lie far from the usual one, which rests on the sound waves.", "The dispersion's lines are in the reciprocal axes of the conventional cell, and run from Γ up to the wave that doubles the primitive cell. A point with * is interpolated, which is least sure for the lowest branches, and can make a real mode imaginary."], "values": {"has_imaginary_modes": false, "highest_frequency_cm-1": 166, "frequencies_at_zone_boundary_cm-1": {"L": [73, 73, 166], "X": [109, 109, 162]}, "dispersion_cm-1": {"(ζ, 0, 0)": {"ζ = 0": [0, 0, 0], "ζ = 1/4*": [41, 41, 67], "ζ = 1/2": [77, 77, 122], "ζ = 3/4*": [101, 101, 153], "ζ = 1": [109, 109, 162]}, "(ζ, ζ, 0)": {"ζ = 0": [0, 0, 0], "ζ = 1/4*": [36, 57, 99], "ζ = 1/2": [71, 108, 143], "ζ = 3/4*": [98, 126, 147], "ζ = 1": [109, 109, 162]}, "(ζ, ζ, ζ)": {"ζ = 0": [0, 0, 0], "ζ = 1/8*": [26, 26, 67], "ζ = 1/4": [50, 50, 121], "ζ = 3/8*": [67, 67, 155], "ζ = 1/2": [73, 73, 166]}}, "density_of_states": {"bin_width_cm-1": 10, "percent_of_modes": [0, 0, 1, 1, 2, 3, 6, 10, 11, 12, 11, 7, 6, 4, 12, 11, 2]}, "mean_frequency_cm-1": 106, "debye_temperature_of_the_mean_frequency_K": 204, "widest_gap_cm-1": 0, "zero_point_energy_meV_per_atom": 19.8, "vibrational_free_energy_meV_per_atom": {"50 K": 19, "100 K": 12, "200 K": -15, "298 K": -55, "600 K": -220, "1000 K": -500}, "vibrational_entropy_J_per_K_mol_atoms": {"50 K": 6.6, "100 K": 18.2, "200 K": 33.7, "298 K": 43.3, "600 K": 60.5, "1000 K": 73.2}, "isochoric_heat_capacity_J_per_K_mol_atoms": {"50 K": 12.4, "100 K": 20.4, "200 K": 23.7, "298 K": 24.4, "600 K": 24.8, "1000 K": 24.9}, "isochoric_specific_heat_at_298_K_J_per_g_K": 0.226, "mean_on_site_force_constant_N_per_m": {"Ag": 79}, "rms_displacement_along_one_axis_at_298_K_Å": {"Ag": 0.1}, "rms_displacement_along_one_axis_at_0_K_Å": {"Ag": 0.041}}, "measured": ["The measured heat capacity is 25.35 J/(K·mol of atoms), at 298.2 K (quoted by Smith and Fickett, Journal of Research of the National Institute of Standards and Technology, 1995).", "The measured standard entropy is 42.56 J/(K·mol of atoms), at 298.2 K (quoted by Smith and Fickett, Journal of Research of the National Institute of Standards and Technology, 1995).", "A measured heat capacity is at constant pressure, and so tends to lie above one at constant volume. It also includes any share of the spins and of the conduction electrons.", "A measured entropy includes any share of the spins and of the conduction electrons, and what expansion adds, which a value at a fixed volume leaves out.", "Measured: Debye temperature 225 K (bulk).", "Measured: Debye temperature 220 K (approximate, rounded value).", "Measured: Debye temperature 225 K (fcc, bulk value).", "Measured: heat capacity 25.3 J/(mol K) (fcc, 293 K).", "Measured: heat capacity 25.2 J/(mol K), or 25.2 J/(K·mol of atoms) (fcc, 293 K).", "Measured: heat capacity 25.4 J/(mol K), or 25.4 J/(K·mol of atoms) (fcc, 298 K).", "Measured: standard entropy 42.55 J/(mol K) (native silver, 298 K).", "Measured: standard entropy 10.2 cal/(mol K) (298 K, heat capacity integration)."], "structure": {"cell": {"a": 4.105}, "sites": [["Ag", "4a", 0, 0, 0]], "relaxed_in": "r²SCAN", "starting_structure": "a measured one from the Crystallography Open Database"}, "ground_state": {"method": "r²SCAN", "program": "dft", "energy_above_hull_meV_per_atom": 0, "magnetic_order": "none"}, "notes_on_the_results": {"notes": ["The zone's boundary is listed only where a wave doubles the cell. The softest mode there moves the atoms mostly across the wavevector.", "The spectrum has no gap wider than 6 cm⁻¹."]}, "run_times": {"this_property": ["r²SCAN single point, 3 runs (1 atom, 24×24×24 k-mesh): 2 to 3 s each on 4 vCPUs (AMD EPYC), summing to 8 s.", "r²SCAN single point, 7 runs: from 12 s (2 atoms, 6,912 k-points) to 48 s (4 atoms, 3,456 k-points) on 16 vCPUs, summing to 3.0 min.", "phonopy, phonon spectrum and thermal properties from given force constants (1 atom): 2 s on 4 vCPUs (AMD EPYC).", "phonopy, phonon density of states from given force constants (1 atom): 2 s on 4 vCPUs (AMD EPYC).", "phonopy, phonon dispersion from given force constants (1 atom): 2 s on 4 vCPUs (AMD EPYC).", "Together these used 48 vCPU-minutes."]}}